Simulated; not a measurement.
{"formula": "Sc4GaSnN2", "space_group": "P-6m2", "property": "Bader charges", "method": {"name": "r²SCAN, with Bader's analysis of the density", "program": "our DFT code", "known_error": "In our tests on over 100 crystals, our DFT code's and VASP's mean charges of an element differed by 0.01 e in the median, and by about 0.3 e at most, in perchlorates, where our DFT code's match a calculation with all the electrons."}, "notes": ["A Bader charge is not an oxidation state: in a salt it's usually smaller, and in an alloy it also counts how the atoms share the space.", "Our own script averages the atoms' charges, and gives any maximum of the density on a bond between two like atoms of a non-metal or metalloid to those atoms.", "Electrons between the atoms, as in an electride, count as an atom's unless the density has a maximum there.", "The values leave out spin–orbit coupling."], "structure": {"cell": {"a": 3.26, "c": 14.197}, "sites": [["Sc", "2g", 0, 0, 0.3285], ["Sc", "2h", "1/3", "2/3", 0.1587], ["Ga", "1a", 0, 0, 0], ["Sn", "1d", "1/3", "2/3", 0.5], ["N", "2i", "2/3", "1/3", 0.246]], "relaxed_in": "r²SCAN", "starting_structure": "a calculated one from the Open Quantum Materials Database"}, "values": {"mean_charges_e": {"Sc": 1.61, "Ga": -1.28, "Sn": -1.12, "N": -2.01}, "mean_basin_volumes_Å3": {"Sc": 10.7, "Ga": 27.7, "Sn": 30.4, "N": 14.9}}, "ground_state": {"method": "r²SCAN", "program": "our DFT code", "energy_above_hull_meV_per_atom": 72, "magnetic_order": "none"}, "run_times": {"this_property": ["Our DFT code, r²SCAN single point with Bader charges (8 atoms, 900 k-points): 26 s on 4 vCPUs (AMD EPYC)."]}}